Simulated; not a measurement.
{"property": "capture of carriers at a defect's level", "host": "SiGe, ordered as zinc blende (the real alloy is random)", "formula": "SiGe", "space_group": "F-43m", "defect": "Mn on a site of Si", "symbol": "Mn_Si", "level": "(+1/0)", "series": ["Capture at the levels of Mn_Si in SiGe, ordered as zinc blende (the real alloy is random)", "Capture at the (+1/0) level of Mn_Si in SiGe, ordered as zinc blende (the real alloy is random), alone and with a neighbouring defect", "Capture at the (+1/0) level of defects on a site of Si in SiGe, ordered as zinc blende (the real alloy is random)", "Capture at the (+1/0) level of Mn on a group-IV site, in several hosts"], "method": "Every value is calculated by DFT, and not measured, in our plane-wave PAW DFT code. Each is under its method's name: the screened hybrid HSE06; DD-r²SCAN, which is r²SCAN with a share of 1/ε∞ = 0.081 of unscreened exact exchange; the middle-range hybrid HISS; or plain r²SCAN, whose gap is too narrow. The cell has 216 sites, on r²SCAN's lattice, with a shifted 2×2×2 k-mesh and smooth cutoffs centred on 360 eV (HSE06 and HISS) and 480 eV (DD-r²SCAN and r²SCAN). The defect's runs and the band edges take large frozen cores for Ge. Each charge's start came from a search of many sites, shapes and spins in r²SCAN and HSE06. HSE06 relaxed those starts. To find two states that a downhill path joins, one charge's structure is then given the other charge and relaxed. Each method relaxed both states at those spins, and followed each along the line through the minima, with closed shells kept unpolarised. Lower electronic states were searched for at both minima's structures, and not at the other points. The points take a looser SCF tolerance than the default, which moved a test's energy by under 0.2 meV. Where the carrier leaves its orbital on the defect, the difference of the two curves is extended as a straight line. Levels have Kumagai and Oba's correction (Phys. Rev. B 89, 195205), and count from that method's own band edges. Cross-sections follow Alkauskas, Yan and Van de Walle (Phys. Rev. B 90, 075202), on each method's anharmonic curves. All take HSE06's electron–phonon coupling with the bands within 26 meV of the edge, uncorrected for the cell's charge, and a point charge's Sommerfeld factor at HSE06's harmonic mean mass. That analysis is by our own code. There is no spin–orbit coupling, dispersion term, vibrational entropy or narrowing of the gap by vibrations.", "lab_check": {"result": "This kind missed most of the marks that were set before it was compared with measurements. Only its levels passed. The figures are HSE06's, mostly for Si, Ge and GaN, and no gate oxide or silicon nitride was checked.", "levels": "Passed in HSE06 and DD-r²SCAN, and missed in the other two. 55 of 57 were found, and missed by 0.13 eV on average (10% of the gap), and by up to 0.67. DD-r²SCAN's missed by 0.13, HISS's by 0.18 and r²SCAN's by 0.28. Differences within a host missed by 0.14 eV, which is 90% of their mean size, though those over 0.2 eV had the right sign in 93% of pairs. The only three in oxides (Ga₂O₃ and ZnO) were all about 0.4 eV too shallow (34 to 71% of their depth). HSE06's gaps of GaN and AlN are 8% too narrow, and the other hybrids' 5 to 16% too wide. Oxides' gaps may be further off.", "relaxation_energies": "Missed. 20 were too large by 0.17 eV on average (53% of the measured mean), as an offset and not a factor, and the other hybrids' were larger still. In GaN about 0.07 eV of that comes from how the measured ones are defined. Changes within a host were good to 28%, and those over 0.1 eV had the right sign in 96% of pairs. Ten phonon energies were 37% too low, largely as they leave out the ions beyond the cell.", "light": "Missed. All 16 energies were too low, by 0.45 eV on average (17%; DD-r²SCAN's missed by 12% and HISS's by 11%) and by up to 1.3 in ZnO, though changes over 0.2 eV within a host all had the right sign. Ten widths in GaN were within 11% on average, but their order was unreliable.", "cross_sections": "Missed badly. 30 of 44 got a value. The 16 that release under three times their relaxation energy were off by a median factor of 10, and by up to 10⁵. The other 14 were off by a median factor of about 6,000, and by up to 10¹⁰ or more, nearly all too low, as were all 7 at attractive centres.", "barriers": "Missed. The cross-sections' own had a value for only 11, which missed by 0.02 eV on average, or as much as their size. Of the 16 classical barriers on the curves, 8 were under 0.1 eV, and the rest were 0.12 to 2.3 eV. So a high barrier or a small cross-section here doesn't show that the real capture is slow."}, "known_error": "A random sample, of 69 levels of 25 defects, was repeated in HSE06 in a cell about twice as large, at one k-point. In gaps over 2 eV the levels moved by 0.3% of the gap on average, the relaxation energies by 1.5% of their mean and the barriers by 5% of theirs. In narrower gaps those were 1.3%, 7% and 27%, the last mostly in a few cases. Cross-sections typically moved under twofold, but at worst by over 10⁵ (in Ge). By the later, fuller set of those repeats, about one in nine distances between the minima, and one in seven Huang–Rhys factors, moved by 10% or more. Searching 26 crossings in all coordinates changed their barriers by about 20% of their mean, and lowered 5 by over 0.1 eV. In a small cell, VASP's HSE06 repeated 172 sums of the two relaxation energies to 0.3% of their mean in the wider gaps, and to 0.5% in the narrower. In one more it ended in another electronic state, and was 55% higher. A barrier that rests on an extended curve is rough. Searching 47 defects again, with three times the random moves, found a state that was over 0.1 eV lower at 5 of their 154 stable charges (3%), all in oxides.", "definitions": "Q is the mass-weighted distance along the straight line from the higher charge's minimum (x = 0) to the lower's (x = 1). A charge's relaxation energy is its energy at the other's structure above its own minimum. Its phonon energy is from the cell's curvature along Q about that minimum, and its Huang–Rhys factor counts the phonons in its relaxation. A barrier on the curves is the least classical energy at which the two states meet, with the carrier at its band's edge. Tunnelling or a crossing off the line can make a real activation energy far lower, and a repulsive centre's field adds to it. Marcus's is (released − λ)²/4λ, for the mean relaxation energy λ, where the two are within twofold. A capture is inverted if it releases more than the final charge's relaxation energy. Light's energies are vertical ones, between the level and that band's edge. They're given where they lie in the gap and both charges keep the carrier on the defect, and don't show that it glows. A width is at half height, for a Gaussian. It takes one vibration along the line for all those in the cell, and so is narrower than they would give wherever soft and stiff ones both take part. A cross-section is for direct capture by many phonons alone, into one final structure, and is the coefficient over √(3kT/m), with the density-of-states mass. It leaves out capture through excited or hydrogen-like states, other vibrations, Auger capture and light, so a real one can be far larger. The carrier is taken to be in its band, though many oxides trap holes by themselves. A host's atom between the sites, with an empty site beside it, has sometimes just swung aside by about 1 Å, with its bonds whole. A small v is a vacancy.", "notes_with_values_in_HSE06_unless_they_name_another_method": ["Some of these results are doubtful; see the notes after them."], "band_gap_eV": {"HSE06": 1.09, "DD-r²SCAN": 1.1, "HISS": 1.35, "r²SCAN": 0.77}, "level_above_valence_band_eV": {"HSE06": 0.09, "DD-r²SCAN": 0.11, "HISS": 0.19, "r²SCAN": -0.04}, "distance_between_the_minima_u½Å": {"HSE06": 1.66, "DD-r²SCAN": 1.51, "HISS": 1.67, "r²SCAN": 0.55}, "longest_move_of_an_atom_Å": {"HSE06": 0.06, "DD-r²SCAN": 0.06, "HISS": 0.06, "r²SCAN": 0.02}, "states": [{"charge": 1, "net_spin_μB": 2, "structure_in_HSE06": "One Mn lies on a 4-fold site of Si, with 4 Ge at 2.52 Å.", "relaxation_energy_eV": {"HSE06": 0.09, "DD-r²SCAN": 0.07, "HISS": 0.11, "r²SCAN": 0.02}, "phonon_energy_meV": {"HSE06": 16, "DD-r²SCAN": 16, "HISS": 18, "r²SCAN": 26}, "Huang_Rhys_factor": {"HSE06": 5.3, "DD-r²SCAN": 4.4, "HISS": 6.1, "r²SCAN": 0.94}}, {"charge": 0, "net_spin_μB": 3, "structure_in_HSE06": "One Mn lies on a 4-fold site of Si, with 4 Ge at 2.45 to 2.51 Å.", "relaxation_energy_eV": {"HSE06": 0.06, "DD-r²SCAN": 0.04, "HISS": 0.12, "r²SCAN": 0.02}, "phonon_energy_meV": {"HSE06": 17, "DD-r²SCAN": 16, "HISS": 19, "r²SCAN": 26}, "Huang_Rhys_factor": {"HSE06": 3.6, "DD-r²SCAN": 2.5, "HISS": 6.1, "r²SCAN": 0.95}}], "electron_capture": {"reaction": "Mn_Si(+1) + e⁻ → Mn_Si(0)", "centre": "attractive", "energy_released_eV": {"HSE06": 1.0, "DD-r²SCAN": 0.99, "HISS": 1.16, "r²SCAN": 0.82}, "barrier_rests_on_an_extended_curve_in": "HSE06 and HISS", "barrier_on_the_curves_eV": {"HSE06": 2.37, "DD-r²SCAN": "not found, as the level stops moving", "HISS": 2.2, "r²SCAN": "over 2.5"}, "Marcus's_barrier_eV": {"HSE06": "over 2.5", "DD-r²SCAN": "over 2.5", "HISS": 2.4, "r²SCAN": "over 2.5"}, "emitted_light_eV": {"HSE06": 0.94, "DD-r²SCAN": 0.95, "HISS": 1.04}, "its_width_at_0_K_eV": {"HISS": 0.11}, "absorbed_light_that_frees_the_carrier_eV": {"HSE06": 1.09, "DD-r²SCAN": 1.06, "HISS": 1.27}, "doubts_on_the_cross_section": "In HSE06 the capture releases over three times its relaxation energy, where one vibration gives far too little, and other routes usually take over. An attractive centre often captures much faster through its hydrogen-like states.", "direct_multiphonon_cross_section_at_300_K_cm²": {"HSE06": "under 1e-24", "HISS": "under 1e-24", "r²SCAN": "under 1e-24"}, "in_HSE06": {"coupling_eV_per_u½Å": 0.0021, "coupling_taken_at": "Mn_Si(0)", "Sommerfeld_factor_at_300_K": 6.7}}, "hole_capture": {"reaction": "Mn_Si(0) + h⁺ → Mn_Si(+1)", "centre": "neutral", "energy_released_eV": {"HSE06": 0.09, "DD-r²SCAN": 0.11, "HISS": 0.19, "r²SCAN": -0.04}, "barrier_rests_on_an_extended_curve_in": "DD-r²SCAN and HISS", "barrier_on_the_curves_eV": {"HSE06": 0.0, "DD-r²SCAN": 0.0, "HISS": 0.02, "r²SCAN": 0.05}, "Marcus's_barrier_eV": {"HSE06": 0.0, "DD-r²SCAN": 0.01, "HISS": 0.01, "r²SCAN": 0.05}, "emitted_light_eV": {"HISS": 0.08}, "absorbed_light_that_frees_the_carrier_eV": {"HSE06": 0.15, "DD-r²SCAN": 0.15, "HISS": 0.31}, "no_cross_section": "No usable electron–phonon coupling was obtained."}, "agreement_between_methods": {"the_level_lies": {"in the gap's lower half": "HSE06, DD-r²SCAN and HISS", "outside the gap": "r²SCAN"}, "the_lower_barrier_on_the_curves_is": {"the hole's": "HSE06, HISS and r²SCAN"}, "the_electron's_capture_is": {"inverted": "HSE06, DD-r²SCAN, HISS and r²SCAN"}, "the_hole's_capture_is": {"inverted": "HSE06, DD-r²SCAN and HISS", "not inverted": "r²SCAN"}, "range_of_λ_among_the_hybrids_as_percent_of_its_mean": 69}, "atoms_in_HSE06": {"orbital_that_takes_the_carrier": "By Löwdin's projections at x = 0.5 and one k-point, which can make like atoms differ, it has 26% on Ge4 (mostly p), 15% on Ge1 (mostly p) and 7% on Mn1 (mostly p), and 14% on the half of the atoms that is furthest from the defect.", "bonds_and_near_distances_that_change_most_Å_from_+1_to_0": ["Ge4–Mn1 2.522 → 2.453", "Ge6–Si3 2.408 → 2.385", "Si1–Ge7 2.409 → 2.385", "Ge5–Si2 2.409 → 2.385", "Ge2–Si4 2.391 → 2.369", "Ge3–Si5 2.391 → 2.369"], "columns": "atom | place at x = 0, in Å from the defect's middle | move to x = 1, in Å | moments at x = 0 and 1, in μB", "nearest_atoms": ["Mn1 | 0.00 0.00 0.00 | 0.03 -0.03 0.03 | 3.95 4.09", "Ge1 | -1.46 1.46 1.46 | -0.01 0.01 -0.06 | -0.19 -0.16", "Ge2 | -1.46 -1.46 -1.46 | -0.01 0.06 -0.01 | -0.19 -0.15", "Ge3 | 1.46 1.46 -1.46 | -0.06 0.01 -0.01 | -0.19 -0.16", "Ge4 | 1.46 -1.46 1.46 | -0.01 0.01 -0.01 | -0.19 0.02", "Si1 | -0.01 -2.79 2.79 | 0.06 -0.01 0.01 | -0.03 0.00", "Si2 | 2.79 -2.79 -0.01 | 0.01 -0.01 0.06 | -0.03 0.00", "Si3 | 2.79 0.01 2.79 | 0.01 -0.06 0.01 | -0.03 0.00", "Si4 | -2.79 0.01 -2.79 | -0.02 0.00 -0.02 | -0.03 0.00", "Si5 | -0.01 2.79 -2.79 | 0.00 0.02 -0.02 | -0.03 0.00", "Ge5 | 4.17 -4.17 1.39 | 0.02 -0.02 0.00 | -0.03 0.00", "Ge6 | 4.17 -1.39 4.17 | 0.02 0.00 0.02 | -0.03 0.00", "Ge7 | 1.39 -4.17 4.17 | 0.00 -0.02 0.02 | -0.03 0.00"]}, "curves_in_HSE06": {"columns": "x | Q in u½Å | the cell's energy in eV above its own minimum, of Mn_Si(+1) | of Mn_Si(0). Brackets mark a point that the curve leaves out, as one charge's electrons are changing their state there or before it, and a dash one that wasn't obtained.", "points": ["-5.58 | -9.28 | 2.588 | (2.845)", "-4.06 | -6.75 | 1.393 | (1.582)", "-2.64 | -4.39 | 0.596 | (0.735)", "-1.27 | -2.11 | 0.139 | (0.245)", "0.00 | 0.00 | 0.000 | (0.060)", "0.25 | 0.42 | 0.005 | (0.045)", "0.50 | 0.83 | 0.022 | 0.022", "0.75 | 1.25 | 0.049 | 0.006", "1.00 | 1.66 | 0.087 | 0.000", "2.25 | 3.75 | (0.413) | 0.151", "3.48 | 5.78 | (0.927) | 0.612", "4.70 | 7.81 | – | 1.412", "5.95 | 9.90 | – | 2.615"]}, "host_crystal": {"primitive_cell_Å": ["2.7734 -2.7734 0.0000", "-2.7734 0.0000 -2.7734", "2.7734 2.7734 0.0000"], "supercell_matrix": [[3, 6, 3], [3, 0, 3], [3, 0, -3]], "nearest_image_Å": 16.6, "means_over_directions_in_HSE06": {"optical_permittivity": 12.37, "static_permittivity": 12.4}, "masses_of_one_band_and_valley_in_HSE06": {"electron": {"density_of_states": 0.33, "harmonic_mean": 0.26}, "hole": {"density_of_states": 0.46, "harmonic_mean": 0.16}}}, "notes_on_the_results": {"notes_with_values_in_HSE06_unless_they_name_another_method": ["Mn_Si(+1) has opposed moments, and may be a broken-symmetry stand-in for its true spin state.", "Mn_Si(0) has opposed moments, and may be a broken-symmetry stand-in for its true spin state.", "In HSE06 and DD-r²SCAN the carrier changes its orbital on the defect between the minima. The curves keep to one orbital, so barriers beyond that change are less sure.", "In DD-r²SCAN the level stops moving along the line before it reaches the conduction band. An excited state, which an extended curve may follow, or other motions could still take it there, so this doesn't show that electrons are captured slowly.", "In r²SCAN the level lies outside the gap, so one of the two charges would give up its carrier to a band."]}, "run_times": ["HSE06 relaxation and search for lower electronic states in our DFT code, 3 runs (216 atoms): 40 to 47 s each on one H200.", "HSE06 in our DFT code: both charges' relaxations, the points of both curves, and the searches for lower electronic states (216 atoms): 532 s on one H200.", "HSE06 relaxation of the perfect supercell, and band edges in the primitive cell, in our DFT code (216 atoms): 20 s on one H200.", "HSE06 electron–phonon couplings with the band edges in our DFT code (216 atoms): 379 s on one H200.", "DD-r²SCAN in our DFT code: both charges' relaxations, the points of both curves, and the searches for lower electronic states (216 atoms): 879 s on one H200.", "DD-r²SCAN relaxation of the perfect supercell, and band edges in the primitive cell, in our DFT code (216 atoms): 28 s on one H100.", "HISS in our DFT code: both charges' relaxations, the points of both curves, and the searches for lower electronic states (216 atoms): 496 s on one H200.", "HISS relaxation of the perfect supercell, and band edges in the primitive cell, in our DFT code (216 atoms): 24 s on one H200.", "r²SCAN in our DFT code: both charges' relaxations, the points of both curves, and the searches for lower electronic states (216 atoms): 2,969 s on 32 vCPUs (AMD EPYC).", "r²SCAN relaxation of the perfect supercell, and band edges in the primitive cell, in our DFT code (216 atoms): 160 s on 32 vCPUs (Intel Xeon)."]}